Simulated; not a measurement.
{"formula": "RbAgF3", "space_group": "I4/mcm", "property": "orbital make-up of the electronic states", "method": {"name": "r²SCAN, with Löwdin's projections of the states", "program": "our DFT code", "known_error": "In our tests on 61 crystals, our DFT code and VASP agreed within 0.05 eV on a centre and 1 point on a share nine times in ten, but another choice of orbitals often changes a share by 10 to 60% of itself, and typically moves a centre by 0.1 eV, or by 0.3 for an early metal's d and 0.7 for a metal's p."}, "notes": ["Our DFT code projects the states on free atoms' orbitals, made orthogonal by Löwdin's method, and our own script averages over energy, so counts and shares are approximate.", "A shell's centre is the mean energy of the middle 80% of its filled states, over all its element's atoms, and its marks are the means around their 10% and 90% points. Its count includes its share of the bonds, so a formally empty shell has one too.", "What a shell has below the lowest energy that is counted, as in the 2s bands of N, O and F, is left out, so its count can be short.", "Energies are from the Fermi level, and states are counted down to −12 eV, or −17 for Rb 4p. A shell may have gaps between its marks, so its centre is a mean and needn't be a level. Weight in a distant band can pull a mark far out, and the centre too.", "Densities of states are of both spins, and are converged to about 5%, except beside narrow peaks and in dips. Those at the Fermi level are averaged over about 0.1 eV, so beside a steep edge they take in its tail.", "The empty d shell of Rb isn't projected on, though those of Ca, Sr and Ba are. So the other atoms' figures take in part of that weight, and can read up to about a fifth higher than they would beside one of those three.", "The rest of the states lies in shells that aren't named, such as most elements' outer s, or in no orbital, as between the atoms. Most metals' empty p shells aren't projected on, so their neighbours' counts and shares take in part of that weight.", "These states are calculated without spin–orbit coupling, which would split Rb 4p."], "caution": "The crystal's structure or ground state is in some doubt; see the notes after the results.", "values": {"filled_shells": {"Rb 4p": {"electrons_per_atom": 6.0, "centre_eV": -9.39, "lower_mark_eV": -9.5, "upper_mark_eV": -9.3}, "Ag 4d": {"electrons_per_atom": 9.4, "centre_eV": -2.94, "lower_mark_eV": -5.5, "upper_mark_eV": -1.2}, "F 2p": {"electrons_per_atom": 5.7, "centre_eV": -3.83, "lower_mark_eV": -5.7, "upper_mark_eV": -2.0}}, "states_at_the_fermi_level_per_eV_per_atom": 0.22, "mean_states_per_eV_per_atom_in_ranges_from_the_fermi_level": {"−1.5 to 0 eV": 0.24, "−0.3 to 0 eV": 0.17, "0 to 0.3 eV": 0.32, "0 to 1.5 eV": 0.13}, "shares_at_the_fermi_level_percent": {"Ag 4d": 56, "F 2p": 42, "the rest": 2}, "states_at_the_fermi_level_per_eV_per_atom_of_its_element": {"Ag 4d": 0.62, "F 2p": 0.16}}, "structure": {"cell": {"a": 6.179, "c": 8.664}, "sites": [["Rb", "4a", 0, 0, 0.25], ["Ag", "4d", 0, 0.5, 0], ["F", "4b", 0, 0.5, 0.25], ["F", "8h", 0.2415, 0.7415, 0]], "relaxed_in": "r²SCAN", "starting_structure": "a measured one from the Crystallography Open Database"}, "ground_state": {"method": "r²SCAN", "program": "our DFT code", "energy_above_hull_meV_per_atom": 0, "magnetic_order": "none"}, "notes_on_the_results": {"notes": ["Within 1.5 eV of the Fermi level the density of states, per eV and atom and averaged over about 0.1 eV, is highest (0.38) at −0.45 eV. It stays above half of that from −0.72 to −0.23 eV. Within 1.5 eV of the Fermi level it is lowest (0.000) at the upper end of that range.", "The remaining notes are on the crystal's structure and ground state.", "By the formula's charges, there are holes on its Ag or its anions, which r²SCAN may spread too far. So the real crystal may have moments or a gap, as most other salts with such holes do in our calculations."]}, "run_times": {"this_property": ["Our DFT code, r²SCAN single point with density of states (10 atoms, 8×8×8 k-mesh, 15×15×15 k-mesh for the density of states): 14 s on 16 vCPUs (AMD EPYC)."]}}